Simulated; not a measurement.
{"conductor": "Nb (bcc)", "boundary": "Σ51 (772)[1-10] symmetric tilt boundary", "disorientation_deg": 22.8, "series": ["The resistance of grain boundaries in Nb (bcc): symmetric tilt about [1-10]", "The resistance of the Σ51 (772)[1-10] symmetric tilt boundary in cubic conductors"], "method": "Landauer transmission at zero bias between two semi-infinite perfect crystals, from plane-wave PAW DFT in our DFT code, in r²SCAN, PBEsol and LAK (the meta-GGA of Lebeda, Aschebrock and Kümmel), all on one structure. The junction's potential comes from a slab of 343 atoms, with about 15 Å or more of each crystal, k-points that span 38 Å or more, a Gaussian smearing of 0.1 eV and no search for lower electronic states. Each crystal's potential comes from a bulk run of its own. The plane waves fade out smoothly around 330 eV in r²SCAN, 300 eV in PBEsol and 570 eV in LAK. The conductance per area, G, is averaged over the electrons' energies at 300 K, with the atoms at rest, and is summed over 154 inequivalent k-points in r²SCAN, which the program refined. With G₁ and G₂ the perfect crystals' ballistic conductances, the specific resistance is 1/G − (1/G₁ + 1/G₂)/2, a formula that takes the arriving electrons' directions to be randomised. 1 fΩ m² is 10⁻¹⁵ Ω m². In r²SCAN, PBEsol and LAK we left out the program's second self-consistent run, at 300 K and on refined k-points.", "structure_found_by": "The clean boundary is flat, ordered and at 0 K. 7,356 trials on interatomic potentials, ranked by the learned potential PET-MAD, proposed its forms. r²SCAN relaxed the best in a periodic bicrystal, whose boundaries are about 14 Å apart, and this is the lowest that ended soundly, or the simplest that ties with it. It was then set between two perfect crystals at r²SCAN's lattice, which were held at the offset of that bicrystal's grains, and r²SCAN relaxed the 26 Å between them again, in a slab with about 7 Å or more of each.", "tests": "On 15 ordered grain boundaries in 11 conductors, 25 Å of each crystal in the slab changed the resistance by at most 0.5%. Relaxing a region about 10 Å thicker around each of those boundaries changed its resistance by at most 2%. As a second code, SIESTA with TBtrans repeated 200 of our smaller ordered boundaries in PBEsol, on the same structures and by the same formula. Of those, 95 had a guest, and 183 were drawn at random. It gave no result on 2 more. Our DFT code's whole resistance differed from SIESTA's by a median 1.3%, and by at most 20%.", "lab_check": "This method missed its lab check. As a share of what measured polycrystals show for each boundary crossed, which is itself uncertain by up to twofold, the median resistance of clean coincidence boundaries was about 90% in Al, 20% in Cu and 20% in Ni. Against less certain measurements it was about 50% in Au and 80% in Mo. Aluminium's coherent twin resisted 9 times as much as in its one measurement, in each of two programs. Earlier studies by this method missed too, as real boundaries in bulk metals resisted more than the calculated ones.", "results": {"r²SCAN": {"specific_resistance_fOhm_m2": 0.617, "conductance_per_fOhm_m2": 0.8674, "perfect_crystal's_ballistic_conductance_per_fOhm_m2": 1.86, "percent_of_channels_reflected": 53.5, "program's_estimate_of_the_k_sum's_error_in_the_conductance_percent": 0.6}, "PBEsol": {"specific_resistance_fOhm_m2": 0.593, "conductance_per_fOhm_m2": 0.8895, "perfect_crystal's_ballistic_conductance_per_fOhm_m2": 1.88, "percent_of_channels_reflected": 52.7, "program's_estimate_of_the_k_sum's_error_in_the_conductance_percent": 0.5}, "LAK": {"specific_resistance_fOhm_m2": 0.645, "conductance_per_fOhm_m2": 0.8422, "perfect_crystal's_ballistic_conductance_per_fOhm_m2": 1.84, "percent_of_channels_reflected": 54.3, "program's_estimate_of_the_k_sum's_error_in_the_conductance_percent": 0.6}}, "range_across_methods_as_percent_of_their_mean": 8.4, "resistivity_that_one_such_boundary_across_a_line_every_10_nm_would_add_uOhm_cm": {"r²SCAN": 6.17, "PBEsol": 5.93, "LAK": 6.45}, "copper_calculated_likewise": {"boundary": "Σ5 (210)[001] symmetric tilt boundary", "specific_resistance_fOhm_m2": {"r²SCAN": 0.142, "PBEsol": 0.14, "LAK": 0.146}, "this_boundary's_over_that": {"r²SCAN": 4.3, "PBEsol": 4.2, "LAK": 4.4}}, "the_boundary": {"about": "In r²SCAN, for the clean boundary in the periodic bicrystal. A bond joins atoms within 3.99 Å. An atom is disturbed if its neighbours lie, as a root mean square, over a tenth of the shortest bond from their places in either grain. The grains are distorted even in their middles, so the bicrystal's two boundaries interact. ", "lattice_constants_A": [3.303, 3.303, 3.303], "energy_J_m2": 1.056, "excess_volume_A3_per_A2": 0.1, "repeat's_area_A2": 110.2, "the_boundary's_plane_is": "no mirror or glide plane", "disturbed_atoms_per_nm2": 31.8, "net_bonds_missing_per_nm2": 1.8, "shortest_distances_A": {"bicrystal": {"Nb–Nb": 2.49}, "bulk": {"Nb–Nb": 2.86}}}, "its_electrons": {"method": "r²SCAN", "percent_reflected_at_0.15_eV_below_the_Fermi_level_at_it_and_0.15_eV_above": [56, 53, 53], "least_and_most_Bader_charge_e": {"between_the_crystals": {"Nb": [-0.18, 0.22]}, "in_the_lower_crystal": {"Nb": -0.02}}}, "structure": {"repeat_in_the_plane_A": [[9.3435, 0.0, 0.0], [4.6718, 11.7956, 0.0]], "lower_crystal": {"fills_the_heights_below_A": 0.952, "vectors_A": [[-4.6718, 0.0, 0.0], [0.0, -11.7956, 0.0], [2.3359, -1.619, 0.3271]], "atoms_A": [["Nb", 1.174, 0.0, 7.003]]}, "atoms_between_A": [["Nb", 5.847, 5.57, 1.12], ["Nb", 10.515, 5.574, 1.118], ["Nb", 8.181, 3.95, 1.43], ["Nb", 3.51, 3.955, 1.424], ["Nb", 1.175, 2.315, 1.735], ["Nb", 5.846, 2.315, 1.736], ["Nb", 3.511, 0.683, 2.073], ["Nb", 8.182, 0.682, 2.074], ["Nb", 10.517, 10.844, 2.416], ["Nb", 5.847, 10.845, 2.416], ["Nb", 12.853, 9.232, 2.769], ["Nb", 8.18, 9.231, 2.77], ["Nb", 5.844, 7.623, 3.117], ["Nb", 10.515, 7.624, 3.114], ["Nb", 8.178, 6.007, 3.436], ["Nb", 3.511, 6.01, 3.433], ["Nb", 10.518, 4.391, 3.717], ["Nb", 5.845, 4.385, 3.72], ["Nb", 3.513, 2.766, 4.017], ["Nb", 8.182, 2.756, 4.023], ["Nb", 5.843, 1.13, 4.343], ["Nb", 1.181, 1.137, 4.337], ["Nb", 12.858, 11.3, 4.69], ["Nb", 8.177, 11.308, 4.688], ["Nb", 5.848, 9.695, 5.065], ["Nb", 10.51, 9.698, 5.058], ["Nb", 8.177, 8.085, 5.436], ["Nb", 3.507, 8.094, 5.43], ["Nb", 10.518, 6.468, 5.745], ["Nb", 5.843, 6.465, 5.756], ["Nb", 3.509, 4.836, 6.011], ["Nb", 8.184, 4.835, 6.017], ["Nb", 5.838, 3.204, 6.303], ["Nb", 10.53, 3.207, 6.298], ["Nb", 8.182, 1.583, 6.581], ["Nb", 3.511, 1.584, 6.599], ["Nb", 1.18, -0.025, 6.974], ["Nb", 5.839, -0.03, 6.973], ["Nb", 12.848, 10.156, 7.368], ["Nb", 8.182, 10.159, 7.385], ["Nb", 10.516, 8.543, 7.731], ["Nb", 5.844, 8.552, 7.751], ["Nb", 3.51, 6.93, 8.047], ["Nb", 8.182, 6.947, 8.059], ["Nb", 5.841, 5.287, 8.307], ["Nb", 10.525, 5.279, 8.312], ["Nb", 8.189, 3.63, 8.551], ["Nb", 3.509, 3.604, 8.587], ["Nb", 5.831, 2.013, 8.874], ["Nb", 1.189, 2.017, 8.872], ["Nb", 8.195, 0.416, 9.211], ["Nb", 3.492, 0.409, 9.262], ["Nb", 10.499, 10.562, 9.671], ["Nb", 5.856, 10.56, 9.688], ["Nb", 12.84, 8.996, 10.057], ["Nb", 8.194, 9.021, 10.099], ["Nb", 10.515, 7.44, 10.366], ["Nb", 5.84, 7.47, 10.386], ["Nb", 8.181, 5.833, 10.517], ["Nb", 3.502, 5.811, 10.546], ["Nb", 5.841, 4.156, 10.739], ["Nb", 10.523, 4.086, 10.763], ["Nb", 8.196, 2.438, 11.192], ["Nb", 3.515, 2.3, 11.374], ["Nb", 5.916, 0.767, 11.431], ["Nb", 1.122, 0.729, 11.476], ["Nb", 12.792, 10.892, 11.884], ["Nb", 8.256, 10.955, 12.004], ["Nb", 10.513, 9.493, 12.685], ["Nb", 3.498, 7.902, 12.786], ["Nb", 8.179, 7.941, 12.789], ["Nb", 5.825, 9.613, 12.797], ["Nb", 10.513, 6.283, 12.81], ["Nb", 5.843, 6.325, 12.812], ["Nb", 8.207, 4.781, 12.882], ["Nb", 3.491, 4.72, 12.89], ["Nb", 5.927, 2.978, 13.121], ["Nb", 10.451, 2.87, 13.221], ["Nb", 8.581, 0.47, 13.929], ["Nb", 2.336, 0.415, 14.006], ["Nb", 5.434, 0.47, 14.082], ["Nb", 3.564, 2.87, 14.79], ["Nb", 8.088, 2.978, 14.891], ["Nb", 10.524, 4.72, 15.122], ["Nb", 5.808, 4.781, 15.129], ["Nb", 8.173, 6.325, 15.199], ["Nb", 3.502, 6.283, 15.201], ["Nb", 8.19, 9.613, 15.214], ["Nb", 5.837, 7.941, 15.223], ["Nb", 10.517, 7.902, 15.226], ["Nb", 12.846, 9.493, 15.327], ["Nb", 5.76, 10.955, 16.008], ["Nb", 10.567, 10.892, 16.127], ["Nb", 3.549, 0.729, 16.535], ["Nb", 8.1, 0.767, 16.581], ["Nb", 1.157, 2.3, 16.638], ["Nb", 5.82, 2.438, 16.82], ["Nb", 3.492, 4.086, 17.248], ["Nb", 8.175, 4.156, 17.272], ["Nb", 10.513, 5.811, 17.465], ["Nb", 5.834, 5.833, 17.494], ["Nb", 8.175, 7.47, 17.625], ["Nb", 3.5, 7.44, 17.646], ["Nb", 5.821, 9.021, 17.913], ["Nb", 10.518, 8.996, 17.955], ["Nb", 8.159, 10.56, 18.324], ["Nb", 12.86, 10.562, 18.341], ["Nb", 1.18, 0.409, 18.75], ["Nb", 5.82, 0.416, 18.8], ["Nb", 3.483, 2.017, 19.139], ["Nb", 8.184, 2.013, 19.137], ["Nb", 10.506, 3.604, 19.424], ["Nb", 5.827, 3.63, 19.46], ["Nb", 3.49, 5.279, 19.7], ["Nb", 8.174, 5.287, 19.704], ["Nb", 5.833, 6.947, 19.953], ["Nb", 10.505, 6.93, 19.964], ["Nb", 8.171, 8.552, 20.261], ["Nb", 3.499, 8.543, 20.28], ["Nb", 5.833, 10.159, 20.627], ["Nb", 10.51, 10.156, 20.643], ["Nb", 3.492, -0.025, 21.037], ["Nb", 8.177, -0.03, 21.039], ["Nb", 1.16, 1.584, 21.412], ["Nb", 5.833, 1.583, 21.43], ["Nb", 8.178, 3.204, 21.709], ["Nb", 3.485, 3.207, 21.714], ["Nb", 5.831, 4.835, 21.995], ["Nb", 10.506, 4.836, 22.0], ["Nb", 3.497, 6.468, 22.266], ["Nb", 8.172, 6.465, 22.255], ["Nb", 10.508, 8.094, 22.581], ["Nb", 5.839, 8.085, 22.576], ["Nb", 8.167, 9.695, 22.946], ["Nb", 12.849, 9.698, 22.953], ["Nb", 5.838, 11.308, 23.323], ["Nb", 10.501, 11.3, 23.321], ["Nb", 8.172, 1.13, 23.668], ["Nb", 3.491, 1.137, 23.675], ["Nb", 5.833, 2.756, 23.989], ["Nb", 1.159, 2.766, 23.995], ["Nb", 3.497, 4.391, 24.294], ["Nb", 8.17, 4.385, 24.291], ["Nb", 10.504, 6.01, 24.579], ["Nb", 5.838, 6.007, 24.575], ["Nb", 8.171, 7.623, 24.895], ["Nb", 3.5, 7.624, 24.897], ["Nb", 5.835, 9.231, 25.242], ["Nb", 10.506, 9.232, 25.242], ["Nb", 12.842, 10.844, 25.595], ["Nb", 8.168, 10.845, 25.595], ["Nb", 5.833, 0.682, 25.937], ["Nb", 1.161, 0.683, 25.938], ["Nb", 3.497, 2.315, 26.276], ["Nb", 8.169, 2.315, 26.275], ["Nb", 10.505, 3.955, 26.587], ["Nb", 5.834, 3.95, 26.582], ["Nb", 8.168, 5.57, 26.891], ["Nb", 3.5, 5.574, 26.893]], "upper_crystal": {"fills_the_heights_above_A": 27.06, "vectors_A": [[4.6718, 0.0, 0.0], [0.0, 11.7956, 0.0], [-2.3359, 1.619, 0.3271]], "atoms_A": [["Nb", 3.498, 0.0, 21.009]]}}, "run_times": ["r²SCAN relaxation between two leads, in our DFT code (243 atoms): 1,114 s on 32 vCPUs (Intel Xeon).", "r²SCAN transmission in our DFT code (343 atoms): 490 s on one H100.", "PBEsol transmission in our DFT code (343 atoms): 461 s on one H100.", "LAK transmission in our DFT code (343 atoms): 738 s on one H100."]}